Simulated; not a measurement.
{"series": "Guests making the same hops into vacancies of amorphous Pd₈₀Si₂₀, in which only the guest changes", "guest": "Be", "host": "amorphous Pd₈₀Si₂₀", "what": "One Be atom on a site of Pd, hopping into a vacancy of that site's element beside it. A real glass needn't diffuse by vacancies, which can close up, above all when it's warm.", "method": "Plane-wave PAW DFT in our DFT code, in neutral cells at the host's own lattice, with a Gaussian smearing of 0.1 eV and no vibrational terms. r²SCAN relaxed the atoms to about 0.025 eV/Å, and ran climbing-image elastic bands to 0.06, at the one k-point (¼, ¼, ¼) and without the program's default test that a top has only one unstable direction. Its energies are single points with a search for lower electronic states, on a shifted 2×2×2 mesh, with a smooth cutoff centred on 510 eV, and are extrapolated to no smearing. PBEsol and RPBE have the same structures, scaled to the host's volume in that functional, with no relaxation or search of their own, so a very low barrier can come out negative. They start from r²SCAN's state, or for a foreign guest from V to Ni afresh, with a moment on it.", "search": "The learned potential PET-MAD-S 1.6 tried 24 random vacancies, each with up to three of its nearest like atoms. 17 stayed open at both ends of a hop with a barrier, and each took its easiest such hop. r²SCAN ran 12 of them for the host's own atom, and these are among those that it confirmed. So they aren't a fair sample of all its sites, and probably favour that atom over a guest. A guest starts from that atom's band. The potential also relaxed three bowed paths for it, and r²SCAN ran the lowest that went another way, if that was about as low. Other neighbours' hops, and the vacancy's way back round the guest, weren't tried.", "definitions": "The substitution energy is that of exchanging a host atom for the guest, with both elements as reservoirs. It and the binding count from any lower state to which the host relaxed once its atom was put back (host_settled_by_eV). A vacancy's formation energy is against its own element too. The binding is positive where the guest makes the vacancy cheaper to form. The barrier is the path's top over its start. The activation over the host's own atom is the guest's barrier, less that atom's on the same hop and less the binding. An element's reference is its crystal, relaxed in each functional: hexagonal close-packed Be; face-centred cubic Pd (μB an atom: 0.4 in r²SCAN, 0.2 in PBEsol, 0.4 in RPBE, though the real metal is no magnet). A rate is (kT/h) exp(−barrier/kT), with that prefactor assumed, for a guest that is already at the start. It ignores the hop back, and so is no rate of diffusion. Neighbours lie within 0.45 Å of the sum of the two covalent radii. Charges and volumes are Bader's, and are null where the program warned of unstable basins at or beside the guest, and for Be, whose charges proved erratic. Moments are Hirshfeld's, and in a host that is otherwise no magnet a small one on the cell alone may be an artefact. atoms_near lists those within 3.6 Å of the guest, by their x, y and z from it in Å. band is at the one k-point, and gives each image's distance of the guest from its start in Å, and its energy in eV. Of the other bands, an unfinished one was usually stopped as too high, so its top is no saddle, and one to no well ends under 0.05 eV below its top. band's_warnings are the program's own codes. estimated_change_at_a_relaxed_volume_eV comes from the pressures and the bulk modulus, and isn't included in any value.", "lab_check": "This missed its check. In 16 cases in Pd–Cu–Si and Fe–Ni–B glasses, changes between guests in the main method's mean activation over the host's own atom were set against those in measured activation energies of diffusion (as tabulated by Faupel et al., Rev. Mod. Phys., 2003). They were off by a mean of 0.92 eV, or 105% of their measured size, and 20 of the 45 over 0.3 eV had the right sign. No barrier, binding, substitution energy or vacancy's energy was checked by itself.", "known_errors": "Sites differ, and one guest's barriers in one host scatter by a median 60% of their mean. A missed path leaves a barrier too high. Twice as many bowed paths from another seed moved 48 barriers by a mean of 0.000 eV (0.0% of their mean size). Going from the one k-point to the mesh moved 1309 barriers of voids and vacancies by a mean of 0.05 eV (5% of their mean size), and a 3×3×3 mesh then moved 16 voids' barriers by a mean of 0.02 eV (1% of their mean size). VASP's r²SCAN, on the same structures, differed from 23 barriers by a mean of 0.005 eV (0.5% of their mean size). The test of a top's order left 13 voids' barriers unchanged, 12 of them in metallic glasses. Three more, in trial cells of nitrides, gave no comparison, as the repeat found a lower start. No larger cell was tried.", "the_host": {"cells": "3 periodic cells with no surface, chosen from four or five for a low energy and no strong Bragg peak, though so small a cell can be partly ordered or demixed. Learned potentials quenched them from the melt (NEP89, under 1 GPa, at about 2 and 8 K/ps). The learned PET-MAD-S 1.6 annealed each briefly and kept whichever of 490 or more local disturbances, swaps of unlike atoms among them, lowered it, and r²SCAN relaxed it to about zero stress. Such a glass can still settle further, and a deposited film can be more porous, less pure or crystalline.", "atoms_in_a_cell": {"Pd": 80, "Si": 20}, "in_r²SCAN_without_spin": {"density_g_cm3": 10.2, "one_cell's_rough_bulk_modulus_GPa": 170, "states_at_the_Fermi_level_per_eV_and_atom": 0.42, "mean_Bader_charges_e": {"Pd": -0.27, "Si": 1.08}}}, "over_the_hops": {"on_Pd_sites": {"substitution_energy_eV": {"count": 4, "mean": {"r²SCAN": 0.09, "PBEsol": 0.05, "RPBE": 0.01}, "r²SCAN's_range": [-0.08, 0.19], "r²SCAN's_standard_error": 0.06, "methods'_agreement_beyond_0.05_eV": {"on_each_member's_sign": {"agree": 3, "disagree": 0, "too_close_to_tell": 1}, "on_each_pair's_order": {"agree": 4, "disagree": 0, "too_close_to_tell": 2}}}, "binding_to_the_vacancy_eV": {"count": 2, "mean": {"r²SCAN": -0.13, "PBEsol": -0.1, "RPBE": -0.15}, "r²SCAN's_range": [-0.16, -0.09], "r²SCAN's_standard_error": 0.04, "methods'_agreement_beyond_0.05_eV": {"on_each_member's_sign": {"agree": 2, "disagree": 0}, "on_each_pair's_order": {"agree": 1, "disagree": 0}}}, "barrier_eV": {"count": 4, "mean": {"r²SCAN": 0.55, "PBEsol": 0.55, "RPBE": 0.6}, "r²SCAN's_range": [0.13, 1.1], "r²SCAN's_standard_error": 0.24, "methods'_agreement_beyond_0.05_eV": {"on_each_member's_sign": {"agree": 4, "disagree": 0}, "on_each_pair's_order": {"agree": 5, "disagree": 0, "too_close_to_tell": 1}}}, "activation_over_the_host's_own_atom_eV": {"count": 2, "mean": {"r²SCAN": 0.02, "PBEsol": -0.03, "RPBE": 0.09}, "r²SCAN's_range": [-0.1, 0.15], "r²SCAN's_standard_error": 0.12, "methods'_agreement_beyond_0.05_eV": {"on_each_member's_sign": {"agree": 0, "disagree": 0, "too_close_to_tell": 2}, "on_each_pair's_order": {"agree": 1, "disagree": 0}}}}}, "hops": [{"hop": 1, "cell": 1, "between_sites_of": "Pd", "doubts": ["At the start, the guest lies over 1 Å from its place in the hop of the host's own atom."], "barrier_eV": {"r²SCAN": 0.16, "PBEsol": 0.1, "RPBE": 0.16}, "end_over_start_eV": {"r²SCAN": -0.64, "PBEsol": -0.72, "RPBE": -0.66}, "substitution_energy_eV": {"r²SCAN": -0.08, "PBEsol": -0.1, "RPBE": -0.15}, "binding_to_the_vacancy_eV": {"r²SCAN": -0.16, "PBEsol": -0.14, "RPBE": -0.19}, "activation_over_the_host's_own_atom_eV": {"r²SCAN": 0.15, "PBEsol": 0.05, "RPBE": 0.18}, "barrier_of_the_host's_own_atom_eV": {"r²SCAN": 0.18, "PBEsol": 0.19, "RPBE": 0.17}, "vacancy's_formation_energy_with_no_guest_eV": {"PBEsol": 1.27, "RPBE": 0.98}, "log10_of_the_hop's_rate_per_s": {"100 °C": {"r²SCAN": 10.8, "PBEsol": 11.6, "RPBE": 10.7, "spread": 0.9}, "400 °C": {"r²SCAN": 12.0, "PBEsol": 12.4, "RPBE": 11.9, "spread": 0.5}}, "in_r²SCAN": {"with_no_vacancy": {"distance_from_the_site_Å": 0.9, "neighbours": {"Pd": {"count": 8, "shortest_Å": 2.39, "mean_Å": 2.49}}, "charge_e": null, "moment_μB": 0.0}, "at_the_start": {"neighbours": {"Pd": {"count": 7, "shortest_Å": 2.36, "mean_Å": 2.46}}, "charge_e": null, "moment_μB": 0.0, "atoms_near": "Pd -1.99 1.27 0.01; Pd 0.41 2.13 0.98; Pd 0.18 -2.32 0.73; Pd -1.32 -0.46 2.01; Pd -0.19 1.06 -2.22; Pd 1.93 -0.39 1.52; Si 1.91 -1.49 -0.80; Pd 2.26 1.07 -0.84; Si 0.69 3.06 -1.21; Pd 1.73 -0.72 -3.02; Si 0.36 -1.74 3.12"}, "at_the_top": {"neighbours": {"Pd": {"count": 4, "shortest_Å": 2.27, "mean_Å": 2.37}}, "charge_e": null, "moment_μB": 0.0, "atoms_near": "Pd 0.80 -1.80 1.13; Pd -1.30 1.92 0.46; Pd 0.46 1.57 -1.76; Pd -0.70 0.08 2.36; Si 2.58 -0.98 -0.34; Pd -0.43 -2.83 -1.07; Pd -0.37 -0.84 -2.95; Pd -2.00 -2.15 1.15; Si -1.96 1.73 -1.82; Pd 2.59 0.11 1.94; Pd 1.11 2.68 1.46; Pd 2.90 1.60 -0.41; Pd 2.41 -0.23 -2.56"}, "moving_most_across_the_top": "the guest", "at_the_end": {"neighbours": {"Pd": {"count": 7, "shortest_Å": 2.32, "mean_Å": 2.49}}, "charge_e": null, "moment_μB": 0.0}, "jump_Å": 2.74, "neighbours_left_behind": 4, "other_atoms_that_moved_over_1_Å": ["Pd 2.0", "Si 1.1"], "band": [[0.0, 0.0], [0.1, -0.03], [0.9, 0.19], [2.2, 0.04], [2.6, 0.01], [2.9, -0.37], [3.1, -0.48], [3.0, -0.56], [2.7, -0.74]], "band's_warnings": ["neb_end_point"], "other_bands'_tops_eV": ["0.19"], "moved_with_spin": false, "rise_in_the_cell's_pressure_from_start_to_top_GPa": -0.11, "estimated_change_at_a_relaxed_volume_eV": {"barrier": -0.01}}, "notes_on_the_results": {"doubts": ["At the end, a host atom lies over 1 Å from its place in the hop of the host's own atom."]}}, {"hop": 2, "cell": 1, "between_sites_of": "Pd", "no_binding": "Beside the vacancy the guest led to an arrangement that is lower for the host's own atom too, and that gain would count as binding.", "doubts": ["At the start, the guest lies over 1 Å from its place in the hop of the host's own atom.", "Some of these results are doubtful; see the notes after them."], "barrier_eV": {"r²SCAN": 1.1, "PBEsol": 1.03, "RPBE": 1.16}, "end_over_start_eV": {"r²SCAN": 0.35, "PBEsol": 0.37, "RPBE": 0.36}, "substitution_energy_eV": {"r²SCAN": 0.1, "PBEsol": 0.04, "RPBE": 0.02}, "barrier_of_the_host's_own_atom_eV": {"r²SCAN": 0.32, "PBEsol": 0.11, "RPBE": 0.32}, "vacancy's_formation_energy_with_no_guest_eV": {"r²SCAN": 1.43, "PBEsol": 1.51, "RPBE": 1.29}, "log10_of_the_hop's_rate_per_s": {"100 °C": {"r²SCAN": -1.9, "PBEsol": -1.1, "RPBE": -2.8, "spread": 1.7}, "400 °C": {"r²SCAN": 4.9, "PBEsol": 5.4, "RPBE": 4.4, "spread": 1.0}}, "in_r²SCAN": {"with_no_vacancy": {"distance_from_the_site_Å": 0.7, "neighbours": {"Pd": {"count": 8, "shortest_Å": 2.3, "mean_Å": 2.54}}, "charge_e": null, "moment_μB": 0.0}, "at_the_start": {"neighbours": {"Pd": {"count": 8, "shortest_Å": 2.27, "mean_Å": 2.42}}, "charge_e": null, "moment_μB": 0.0, "atoms_near": "Pd 2.21 0.48 0.01; Pd -1.88 -1.32 0.55; Pd 0.79 -0.90 -2.05; Pd 0.09 2.11 1.17; Pd -2.05 1.32 -0.40; Pd 0.50 1.83 -1.59; Pd 0.63 -0.27 2.38; Pd 0.97 -2.25 0.40; Si -1.57 0.54 2.05; Si -1.20 0.37 -2.51; Si -0.79 -2.73 -1.11"}, "at_the_top": {"neighbours": {"Pd": {"count": 5, "shortest_Å": 2.27, "mean_Å": 2.46}, "Si": {"count": 1, "shortest_Å": 2.51, "mean_Å": 2.51}}, "charge_e": null, "moment_μB": 0.0, "atoms_near": "Pd 1.72 -0.36 -1.44; Pd -0.45 -1.39 1.75; Pd -1.25 1.92 0.17; Si -0.30 0.87 -2.34; Si 0.32 -2.53 -0.28; Si -0.67 0.95 2.36; Pd -2.35 -0.11 -1.33; Pd 1.28 2.25 -0.94; Pd 2.13 -1.69 0.95; Pd -0.39 -1.72 -2.43; Pd 2.91 0.97 0.65; Pd 1.55 0.25 2.94; Pd 0.97 2.67 1.77; Pd -2.27 -2.51 -0.07"}, "moving_most_across_the_top": "the guest", "at_the_end": {"neighbours": {"Pd": {"count": 7, "shortest_Å": 2.25, "mean_Å": 2.44}}, "charge_e": null, "moment_μB": 0.0}, "jump_Å": 3.78, "neighbours_left_behind": 6, "other_atoms_that_moved_over_1_Å": [], "band": [[0.0, 0.0], [0.1, 0.17], [0.2, 0.47], [1.3], [2.1, 0.85], [2.8, 0.89], [3.5, 0.74], [3.8, 0.71], [3.8, 0.47], [3.8, 0.26]], "other_bands'_tops_eV": ["1.11 (unfinished)"], "moved_with_spin": false, "rise_in_the_cell's_pressure_from_start_to_top_GPa": 0.02, "estimated_change_at_a_relaxed_volume_eV": {"barrier": 0.0}}, "notes_on_the_results": {"doubts": ["At the end, the guest lies over 1 Å from its place in the hop of the host's own atom."]}}, {"hop": 3, "cell": 2, "between_sites_of": "Pd", "barrier_eV": {"r²SCAN": 0.13, "PBEsol": 0.19, "RPBE": 0.19}, "end_over_start_eV": {"r²SCAN": -0.22, "PBEsol": -0.21, "RPBE": -0.16}, "substitution_energy_eV": {"r²SCAN": 0.15, "PBEsol": 0.13, "RPBE": 0.06}, "binding_to_the_vacancy_eV": {"r²SCAN": -0.09, "PBEsol": -0.07, "RPBE": -0.11}, "activation_over_the_host's_own_atom_eV": {"r²SCAN": -0.1, "PBEsol": -0.11, "RPBE": 0.0}, "barrier_of_the_host's_own_atom_eV": {"r²SCAN": 0.32, "PBEsol": 0.37, "RPBE": 0.31}, "vacancy's_formation_energy_with_no_guest_eV": {"r²SCAN": 1.72, "PBEsol": 1.92, "RPBE": 1.55}, "log10_of_the_hop's_rate_per_s": {"100 °C": {"r²SCAN": 11.1, "PBEsol": 10.3, "RPBE": 10.3, "spread": 0.8}, "400 °C": {"r²SCAN": 12.2, "PBEsol": 11.7, "RPBE": 11.7, "spread": 0.5}}, "in_r²SCAN": {"with_no_vacancy": {"distance_from_the_site_Å": 0.3, "neighbours": {"Pd": {"count": 7, "shortest_Å": 2.37, "mean_Å": 2.53}}, "charge_e": null, "moment_μB": 0.0}, "at_the_start": {"neighbours": {"Pd": {"count": 7, "shortest_Å": 2.38, "mean_Å": 2.55}, "Si": {"count": 1, "shortest_Å": 2.51, "mean_Å": 2.51}}, "charge_e": null, "moment_μB": 0.0, "atoms_near": "Pd -0.13 0.30 -2.35; Pd 0.20 2.18 1.01; Si 1.25 -2.03 0.78; Pd 2.11 1.10 -0.78; Pd -0.58 -1.33 2.08; Pd 1.58 -1.49 -1.37; Pd 1.86 0.09 1.90; Si -1.75 0.84 1.93; Pd -2.11 1.74 -0.34; Si 0.04 2.39 -1.39; Pd -2.95 -0.94 0.77; Pd -2.54 -0.75 -1.86"}, "at_the_top": {"neighbours": {"Pd": {"count": 4, "shortest_Å": 2.26, "mean_Å": 2.37}}, "charge_e": null, "moment_μB": 0.0, "atoms_near": "Pd -1.86 0.93 -0.88; Pd 2.28 0.14 -0.39; Pd 0.04 -0.45 -2.39; Pd 0.61 1.99 -1.34; Si 1.98 -0.17 1.81; Si -1.32 -1.42 2.03; Pd -2.19 0.75 1.75; Pd 0.13 0.32 3.16; Pd -2.43 -1.56 -1.82; Pd -0.21 -3.07 -1.66; Pd 2.21 -1.94 -1.98"}, "moving_most_across_the_top": "the guest", "at_the_end": {"neighbours": {"Pd": {"count": 7, "shortest_Å": 2.3, "mean_Å": 2.5}}, "charge_e": null, "moment_μB": 0.0}, "jump_Å": 3.54, "neighbours_left_behind": 7, "other_atoms_that_moved_over_1_Å": [], "band": [[0.0, 0.0], [0.7, 0.05], [1.4, 0.07], [2.1, 0.1], [2.6, 0.07], [3.2, -0.13], [3.4, -0.25], [3.5, -0.31]], "other_bands'_tops_eV": ["0.10"], "moved_with_spin": false, "rise_in_the_cell's_pressure_from_start_to_top_GPa": 0.05, "estimated_change_at_a_relaxed_volume_eV": {"barrier": 0.0}}}, {"hop": 4, "cell": 3, "between_sites_of": "Pd", "no_binding": "Beside the vacancy the guest led to an arrangement that is lower for the host's own atom too, and that gain would count as binding.", "doubts": ["At the start, the guest lies over 1 Å from its place in the hop of the host's own atom."], "barrier_eV": {"r²SCAN": 0.83, "PBEsol": 0.87, "RPBE": 0.86}, "end_over_start_eV": {"r²SCAN": -0.06, "PBEsol": 0.0, "RPBE": -0.08}, "substitution_energy_eV": {"r²SCAN": 0.19, "PBEsol": 0.13, "RPBE": 0.11}, "barrier_of_the_host's_own_atom_eV": {"r²SCAN": 0.45, "PBEsol": 0.36, "RPBE": 0.44}, "vacancy's_formation_energy_with_no_guest_eV": {"r²SCAN": 1.2, "PBEsol": 1.44, "RPBE": 1.07}, "log10_of_the_hop's_rate_per_s": {"100 °C": {"r²SCAN": 1.7, "PBEsol": 1.1, "RPBE": 1.2, "spread": 0.6}, "400 °C": {"r²SCAN": 7.0, "PBEsol": 6.6, "RPBE": 6.7, "spread": 0.4}}, "in_r²SCAN": {"with_no_vacancy": {"distance_from_the_site_Å": 0.8, "neighbours": {"Pd": {"count": 6, "shortest_Å": 2.31, "mean_Å": 2.39}, "Si": {"count": 1, "shortest_Å": 2.48, "mean_Å": 2.48}}, "charge_e": null, "moment_μB": 0.0}, "at_the_start": {"neighbours": {"Pd": {"count": 6, "shortest_Å": 2.28, "mean_Å": 2.36}}, "charge_e": null, "moment_μB": 0.0, "atoms_near": "Pd 1.98 0.81 0.80; Pd 0.14 2.02 -1.06; Pd -0.75 -1.84 -1.21; Pd -0.45 -1.63 1.62; Pd -1.46 1.38 1.21; Si 1.42 -2.12 0.18; Pd 1.83 -0.29 -1.77; Si -0.47 0.27 -2.54; Si -2.48 -0.81 0.62; Pd -2.49 1.14 -1.36; Pd 0.27 0.52 3.07"}, "at_the_top": {"neighbours": {"Pd": {"count": 4, "shortest_Å": 2.24, "mean_Å": 2.37}, "Si": {"count": 2, "shortest_Å": 2.35, "mean_Å": 2.42}}, "charge_e": null, "moment_μB": 0.0, "atoms_near": "Pd -2.02 -0.45 -0.85; Pd -0.29 -0.37 2.27; Pd 1.92 0.99 -0.85; Si 1.85 -0.63 1.29; Si -0.76 1.58 -1.77; Pd 0.17 -0.51 -2.55; Si -2.40 0.42 1.44; Pd 2.08 -1.81 -0.83; Pd 1.68 1.82 1.74; Pd -0.01 3.14 -0.21; Pd -2.71 2.29 -0.29; Pd -1.21 2.58 2.19"}, "moving_most_across_the_top": "the guest", "at_the_end": {"neighbours": {"Pd": {"count": 7, "shortest_Å": 2.27, "mean_Å": 2.45}}, "charge_e": null, "moment_μB": 0.0}, "jump_Å": 4.35, "neighbours_left_behind": 5, "other_atoms_that_moved_over_1_Å": [], "band": [[0.0, 0.0], [0.4, 0.16], [1.6, 0.77], [2.9, 0.62], [3.9, 0.17], [4.2, -0.18], [4.3, -0.24]], "other_bands'_tops_eV": ["0.77"], "moved_with_spin": false, "rise_in_the_cell's_pressure_from_start_to_top_GPa": 0.55, "estimated_change_at_a_relaxed_volume_eV": {"barrier": 0.04}}, "notes_on_the_results": {"doubts": ["At the end, a host atom lies over 1 Å from its place in the hop of the host's own atom."]}}], "run_times": ["r²SCAN relaxations and elastic bands in our DFT code, for a hop into a vacancy, 4 runs (99 atoms): 26 to 36 s each on one H200.", "searches for lower electronic states, and single points in r²SCAN, PBEsol and RPBE, in our DFT code, 4 runs (99 atoms): 2,471 to 2,570 s each on 16 vCPUs (AMD EPYC, Intel Xeon).", "a search for paths on the learned potential PET-MAD-S 1.6, 4 runs (99 atoms): 190 to 492 s each on 4 vCPUs (AMD EPYC, Intel Xeon).", "r²SCAN relaxations and elastic bands in our DFT code, for a hop into a vacancy, 4 runs (99 atoms): 56 to 95 s each on one H100.", "searches for lower electronic states, and single points in r²SCAN, PBEsol and RPBE, in our DFT code, 9 runs (99 to 100 atoms): 31 to 120 s each on one H100.", "r²SCAN relaxations in our DFT code, of a guest on the host's site, 4 runs (100 atoms): 186 to 297 s each on 8 vCPUs (AMD EPYC 9755, Intel Xeon Platinum 8488C).", "r²SCAN relaxation of an element's crystal in our DFT code, 2 runs (1 to 2 atoms): 7 to 9 s each on 8 vCPUs (AMD EPYC).", "PBEsol relaxation of an element's crystal in our DFT code, 2 runs (1 to 2 atoms): 6 to 9 s each on 8 vCPUs (AMD EPYC).", "RPBE relaxation of an element's crystal in our DFT code, 2 runs (1 to 2 atoms): 6 to 8 s each on 8 vCPUs (AMD EPYC).", "searches for lower electronic states, and single points in r²SCAN, PBEsol and RPBE, in our DFT code, 2 runs (100 atoms): 31 to 34 s each on one H200."]}